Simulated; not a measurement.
{"formula": "La3Cu2In3", "space_group": "C2/m", "property": "orbital make-up of the electronic states", "method": {"name": "r²SCAN, with Löwdin's projections of the states", "program": "our DFT code", "known_error": "In our tests on 61 crystals, our DFT code and VASP agreed within 0.05 eV on a centre and 1 point on a share nine times in ten, but another choice of orbitals often changes a share by 10 to 60% of itself, and typically moves a centre by 0.1 eV, or by 0.3 for an early metal's d and 0.7 for a metal's p."}, "notes": ["Our DFT code projects the states on free atoms' orbitals, made orthogonal by Löwdin's method, and our own script averages over energy, so counts and shares are approximate.", "A shell's centre is the mean energy of the middle 80% of its filled states, over all its element's atoms, and its marks are the means around their 10% and 90% points. Its count includes its share of the bonds, so a formally empty shell has one too.", "Energies are from the Fermi level, and states are counted down to −12 eV, or −17 for La 5d, In 5s and In 5p. A shell may have gaps between its marks, so its centre is a mean and needn't be a level. Weight in a distant band can pull a mark far out, and the centre too.", "Densities of states are of both spins, and are converged to about 5%, except beside narrow peaks and in dips. Those at the Fermi level are averaged over about 0.1 eV, so beside a steep edge they take in its tail.", "The rest of the states lies in shells that aren't named, such as most elements' outer s, or in no orbital, as between the atoms. Most metals' empty p shells aren't projected on, so their neighbours' counts and shares take in part of that weight.", "The d shell of La is wide enough to take in part of the neighbours' states, so its weight in the filled states and at the Fermi level can be too high.", "The f shell of La is empty in the free atom, so its count is mixed in from other states, and its weight in the filled states and at the Fermi level depends much on the projection.", "These states are calculated without spin–orbit coupling, which would split In 5p."], "values": {"filled_shells": {"La 5d": {"electrons_per_atom": 2.2, "centre_eV": -1.83, "lower_mark_eV": -5.3, "upper_mark_eV": -0.2}, "La 4f": {"electrons_per_atom": 0.1, "centre_eV": -1.35, "lower_mark_eV": -3.8, "upper_mark_eV": -0.2}, "Cu 3d": {"electrons_per_atom": 9.7, "centre_eV": -3.25, "lower_mark_eV": -3.7, "upper_mark_eV": -2.7}, "In 5s": {"electrons_per_atom": 1.2, "centre_eV": -5.5, "lower_mark_eV": -6.9, "upper_mark_eV": -2.5}, "In 5p": {"electrons_per_atom": 2.2, "centre_eV": -1.76, "lower_mark_eV": -4.5, "upper_mark_eV": -0.3}}, "states_at_the_fermi_level_per_eV_per_atom": 0.85, "mean_states_per_eV_per_atom_in_ranges_from_the_fermi_level": {"−1.5 to 0 eV": 0.69, "−0.3 to 0 eV": 0.84, "0 to 0.3 eV": 0.7, "0 to 1.5 eV": 0.73}, "shares_at_the_fermi_level_percent": {"La 5d": 54, "In 5p": 26, "La 4f": 5, "Cu 3d": 4, "In 5s": 2, "the rest": 9}, "states_at_the_fermi_level_per_eV_per_atom_of_its_element": {"La 5d": 1.22, "La 4f": 0.11, "Cu 3d": 0.15, "In 5s": 0.045, "In 5p": 0.59}}, "structure": {"cell": {"a": 17.654, "b": 4.524, "c": 5.296, "beta": 101.27}, "sites": [["La", "2a", 0, 0, 0], ["La", "4i", 0.1565, 0, 0.5955], ["Cu", "4i", 0.2298, 0, 0.1301], ["In", "2d", 0, 0.5, 0.5], ["In", "4i", 0.3552, 0, 0.9022]], "relaxed_in": "r²SCAN", "starting_structure": "a calculated one from the Alexandria database"}, "ground_state": {"method": "r²SCAN", "program": "our DFT code", "energy_above_hull_meV_per_atom": 37, "magnetic_order": "none"}, "notes_on_the_results": {"notes": ["Within 1.5 eV of the Fermi level the density of states, per eV and atom and averaged over about 0.1 eV, is highest (1.21) at the upper end of that range. Within 1.5 eV of the Fermi level it is lowest (0.49) at +0.40 eV."]}, "run_times": {"this_property": ["Our DFT code, r²SCAN single point with density of states (8 atoms, 448 k-points, 2,925-point k-mesh for the density of states): 72 s on 16 vCPUs (AMD EPYC)."]}}